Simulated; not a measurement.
{"material": "amorphous Si₅₆N₄₄ at 2.637 g/cm³", "family": "covalent amorphous films", "design": {"base": "Si", "second": "N", "second_percent": 44, "third": null, "third_percent": 0, "fourth": null, "fourth_percent": 0, "packing": 94}, "nominal_atomic_percent": {"N": 44.0, "Si": 56.0}, "method": "One cell of this glass, which learned potentials quenched from the melt and DFT then relaxed. One cell's values scatter about the glass's. Springs hindered gas molecules from forming while it was hot, and where there is Si they also hinder any O from bonding to C or H. The density is an input. So fast a quench leaves far more dangling bonds than a real film has, and the composition may really crystallise or unmix. VASP then calculated the cells in r²SCAN+rVV10 at one k-point, without spin. A cell counts as relaxed if no force is over 0.15 eV/Å. A learned potential proposes how the ions follow a strain or a field, and directions in which it slides are pinned. That can leave one cell's modulus a fifth too high. The moduli are Voigt's averages, an upper bound. Neighbours are counted within 0.4 Å of the sum of their covalent radii but not across four-membered rings, and their means are over the atoms other than hydrogen. The mean bond length averages each kind of bond's median, and leaves out bonds to hydrogen. The formation energy is from the elements' crystals and molecules, whose runs had their own cutoff and k-meshes, with no correction. The electrons' responses are plain r²SCAN's. The spectrum is of independent electrons on a finer mesh, with the empty bands raised by HSE06's shift. The index is at 633 nm, from ε∞ in a finite field, with that spectrum's dispersion. A defect's absorption can pull a cell's index below √ε∞.", "check_against_measurements": {"summary": "Against measurements on deposited films, at their measured densities, this method's mean error, and its root-mean-square error in a change, were: Young's modulus 15% high and 31% (9 cases, and 4 with no value); index 31% high and 76% (10 cases, and 7 with no value); dielectric constant κ 4% low and 23% (13 cases, and 1 with no value). Over amorphous materials of all sorts, they were 1% high and 2% for 50 bond lengths, and 1% high and 13% for 53 coordination numbers. The index did no better than predicting no change. No formation energy or thermal conductivity was compared.", "properties": {"Young's modulus": {"bar": "missed, with an error in a change of 31%, against a bar of 22% and 143% for predicting no change", "least_change_taken_as_resolved": "37%"}, "dielectric constant κ": {"bar": "missed, with an error in a change of 23%, against a bar of 15% and 40% for predicting no change", "least_change_taken_as_resolved": "27%"}, "mean bond length": {"bar": "missed, with an error in a change of 2.7% among films, against a bar of 2% and 22% for predicting no change", "least_change_taken_as_resolved": "4%"}, "mean coordination number": {"bar": "missed, with an error in a change of 13% (15% among films), against a bar of 10% and 69% for predicting no change", "least_change_taken_as_resolved": "17%"}}, "failed": {"refractive index": "an error in a change of 76%, against a bar of 3.5% and 18% for predicting no change"}}, "atoms_in_the_cell": {"N": 44, "Si": 56}, "density_g_per_cm3": 2.637, "youngs_modulus_gpa": 189.335, "mean_coordination": 3.52, "mean_bond_length_angstrom": 1.906, "formation_energy_ev_per_atom": -0.731, "pressure_gpa": -3.164, "bulk_modulus_gpa": 119.376, "shear_modulus_gpa": 76.613, "hse06_gap_between_levels_at_gamma_ev": 0.759, "failures": ["It gave no response to a field. Its ε∞ was very uneven or far too large, as a level in the gap can make it, and is left out."], "structure_from_the_learned_potential": {"cubic_cell_side_angstrom": 11.129, "positions_angstrom": {"N": [[0.22, 5.508, 9.942], [10.782, 2.875, 6.987], [8.919, 9.863, 5.415], [1.752, 0.952, 3.525], [5.625, 4.346, 2.791], [9.472, 3.389, 10.971], [9.207, 1.423, 8.752], [1.823, 9.872, 5.221], [1.983, 6.926, 8.51], [1.17, 6.704, 5.325], [10.855, 11.091, 6.984], [1.358, 5.202, 2.997], [10.891, 8.35, 7.114], [8.473, 4.408, 6.125], [5.64, 1.629, 2.65], [6.102, 6.084, 5.247], [4.821, 3.146, 0.357], [6.406, 0.664, 7.98], [1.969, 4.071, 7.895], [4.309, 10.754, 6.839], [0.308, 2.853, 1.86], [1.822, 3.53, 5.134], [9.115, 7.037, 5.423], [8.737, 1.482, 5.92], [4.499, 2.583, 7.674], [2.358, 4.607, 0.436], [8.658, 9.798, 8.163], [10.864, 5.592, 7.21], [6.45, 0.204, 5.154], [2.074, 9.688, 7.779], [6.732, 2.894, 4.687], [9.09, 4.269, 8.734], [8.29, 0.342, 3.07], [8.082, 5.262, 3.584], [2.059, 1.326, 6.791], [4.351, 8.364, 8.615], [3.672, 5.596, 4.714], [4.294, 5.61, 7.616], [3.704, 7.964, 6.023], [4.418, 6.074, 10.322], [3.097, 3.076, 2.646], [8.196, 2.877, 2.236], [4.068, 1.722, 4.992], [6.88, 2.81, 9.578]], "Si": [[7.178, 8.804, 7.904], [6.973, 8.775, 2.78], [7.885, 5.783, 5.216], [6.254, 0.02, 9.62], [1.041, 8.462, 8.364], [3.688, 4.033, 8.237], [7.212, 3.821, 3.294], [1.241, 5.969, 0.15], [6.046, 10.664, 6.724], [5.712, 6.952, 0.032], [0.227, 6.325, 2.286], [2.138, 8.178, 0.477], [0.511, 9.463, 10.482], [0.705, 1.16, 2.102], [9.844, 11.045, 2.297], [1.392, 10.834, 6.667], [8.782, 8.461, 4.406], [7.651, 2.876, 6.1], [5.411, 8.959, 9.874], [5.132, 5.694, 3.755], [8.121, 6.341, 0.216], [3.855, 9.841, 0.458], [9.786, 4.303, 7.209], [5.663, 1.555, 4.392], [1.868, 0.009, 0.242], [6.263, 2.372, 7.961], [2.315, 10.446, 3.651], [3.769, 6.761, 8.818], [9.725, 3.428, 1.532], [10.75, 6.918, 6.157], [8.562, 11.041, 9.355], [7.276, 1.415, 1.957], [4.648, 9.73, 2.669], [8.172, 0.219, 4.848], [1.972, 5.239, 4.605], [9.712, 4.966, 10.173], [5.139, 7.434, 2.263], [1.762, 3.905, 1.911], [3.65, 9.225, 7.279], [1.336, 2.951, 6.705], [9.143, 5.588, 2.241], [4.723, 3.059, 2.084], [8.593, 8.452, 1.027], [8.634, 2.843, 9.56], [1.573, 8.423, 2.696], [9.938, 1.406, 7.16], [2.666, 2.321, 4.149], [9.819, 9.711, 6.915], [3.782, 1.291, 6.672], [1.015, 5.474, 8.376], [2.241, 8.114, 5.017], [3.857, 4.389, 10.612], [10.309, 8.765, 2.69], [9.594, 10.285, 0.099], [6.082, 1.999, 10.913], [4.512, 6.342, 6.057]]}}, "structure_relaxed_by_dft": {"cubic_cell_side_angstrom": 11.129, "positions_angstrom": {"N": [[0.212, 5.489, 9.933], [10.774, 2.874, 6.988], [8.898, 9.855, 5.435], [1.749, 0.966, 3.516], [5.64, 4.36, 2.787], [9.46, 3.409, 10.99], [9.2, 1.422, 8.755], [1.796, 9.872, 5.198], [1.977, 6.92, 8.512], [1.17, 6.704, 5.317], [10.843, 11.077, 6.994], [1.381, 5.164, 3.006], [10.877, 8.344, 7.145], [8.465, 4.399, 6.14], [5.65, 1.649, 2.661], [6.101, 6.078, 5.245], [4.845, 3.137, 0.361], [6.378, 0.639, 7.987], [1.971, 4.062, 7.899], [4.298, 10.746, 6.83], [0.321, 2.857, 1.859], [1.828, 3.528, 5.149], [9.107, 7.042, 5.444], [8.738, 1.477, 5.924], [4.503, 2.572, 7.676], [2.383, 4.584, 0.427], [8.622, 9.79, 8.179], [10.868, 5.586, 7.205], [6.45, 0.216, 5.158], [2.07, 9.674, 7.759], [6.729, 2.895, 4.694], [9.089, 4.271, 8.743], [8.286, 0.35, 3.066], [8.111, 5.253, 3.609], [2.043, 1.318, 6.787], [4.341, 8.352, 8.61], [3.679, 5.597, 4.709], [4.28, 5.594, 7.609], [3.69, 7.955, 6.018], [4.433, 6.045, 10.303], [3.116, 3.077, 2.659], [8.21, 2.875, 2.258], [4.058, 1.71, 4.999], [6.887, 2.784, 9.577]], "Si": [[7.153, 8.783, 7.906], [6.964, 8.778, 2.76], [7.885, 5.778, 5.237], [6.27, 0.025, 9.636], [1.031, 8.479, 8.414], [3.689, 4.02, 8.238], [7.217, 3.822, 3.309], [1.252, 5.925, 0.135], [6.036, 10.643, 6.717], [5.683, 6.94, 0.052], [0.277, 6.271, 2.26], [2.116, 8.107, 0.471], [0.636, 9.576, 10.539], [0.751, 1.143, 2.035], [9.86, 11.083, 2.261], [1.38, 10.821, 6.658], [8.78, 8.456, 4.419], [7.648, 2.864, 6.104], [5.355, 8.96, 9.908], [5.134, 5.711, 3.74], [8.125, 6.356, 0.264], [3.745, 9.899, 0.409], [9.786, 4.306, 7.218], [5.653, 1.561, 4.399], [1.953, 0.345, 0.006], [6.26, 2.342, 7.965], [2.306, 10.46, 3.63], [3.752, 6.752, 8.809], [9.751, 3.422, 1.556], [10.759, 6.924, 6.171], [8.586, 11.038, 9.386], [7.281, 1.423, 1.979], [4.627, 9.746, 2.612], [8.17, 0.218, 4.853], [1.984, 5.228, 4.609], [9.698, 4.979, 10.182], [5.091, 7.457, 2.268], [1.778, 3.88, 1.902], [3.646, 9.216, 7.27], [1.327, 2.945, 6.713], [9.167, 5.58, 2.266], [4.733, 3.064, 2.094], [8.634, 8.469, 1.033], [8.643, 2.843, 9.57], [1.531, 8.413, 2.678], [9.939, 1.399, 7.17], [2.662, 2.314, 4.154], [9.801, 9.702, 6.942], [3.764, 1.28, 6.676], [1.014, 5.465, 8.37], [2.232, 8.117, 5.004], [3.87, 4.363, 10.608], [10.294, 8.806, 2.701], [9.662, 10.27, 0.079], [6.076, 1.987, 10.911], [4.507, 6.339, 6.059]]}}, "run_times": ["melt and quenches on learned NEPs in LAMMPS, and an anneal on PET-MAD-S 1.6, 6 runs (100 atoms): 2,370 to 2,580 s each on 4 vCPUs (Intel Xeon).", "r²SCAN+rVV10 relaxation in VASP, 6 runs (100 atoms): 295 to 1,048 s each on 16 vCPUs (AMD EPYC, Intel Xeon).", "r²SCAN response to a field in VASP, 4 runs (100 atoms): 718 to 1,931 s each on 16 vCPUs (AMD EPYC, Intel Xeon).", "r²SCAN+rVV10 force constants in VASP, 3 runs (100 atoms): 451 to 1,068 s each on 16 vCPUs (AMD EPYC, Intel Xeon).", "r²SCAN+rVV10 elastic constants in VASP, 6 runs (100 atoms): 602 to 1,130 s each on 16 vCPUs (AMD EPYC, Intel Xeon).", "HSE06 levels in VASP, 4 runs (100 atoms): 103 to 436 s each on 16 vCPUs (AMD EPYC).", "r²SCAN optical spectrum in VASP, 4 runs (100 atoms): 268 to 978 s each on 16 vCPUs (AMD EPYC, Intel Xeon).", "r²SCAN response to a field in VASP (again, by damped steps, as the Born charges had missed their sum rule), 2 runs (100 atoms): 1,747 to 3,431 s each on 16 vCPUs (AMD EPYC).", "r²SCAN+rVV10 force constants in VASP, with no result: 230 s on 16 vCPUs (Intel Xeon)."]}